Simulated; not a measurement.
{"formula": "Na7O2I3", "space_group": "I4/mmm", "property": "band gap", "method": {"name": "HSE06, without phonons or spin–orbit coupling, but for the values that name the coupling", "program": "dft", "known_error": "In our tests on 150 semiconductors to which it gave 1 to 4 eV, HSE06 missed the measured gap by 0.3 eV on average, and was up to about 1 eV too narrow in ionic ones."}, "notes": ["The change that spin–orbit coupling makes to the gap is from HSE06 made self-consistent with it.", "In our tests on 16 gaps under 4 eV, HSE06 with the coupling was 0.2 eV narrower than measured on average, and it can be 1 eV narrower in an ionic crystal."], "structure": {"cell": {"a": 4.653, "c": 25.28}, "sites": [["Na", "2a", 0, 0, 0], ["Na", "4e", 0, 0, 0.1817], ["Na", "8g", 0, 0.5, 0.0929], ["O", "4e", 0, 0, 0.0921], ["I", "2b", 0, 0, 0.5], ["I", "4e", 0, 0, 0.3115]], "relaxed_in": "r²SCAN", "starting_structure": "a calculated one, made by putting other elements into a structure from the Materials Project or the Crystallography Open Database and relaxing it with the learned potential PET-OMat"}, "values": {"band_gap_eV": 3.56, "gap_type": "direct", "valence_top_at": "Γ", "conduction_bottom_at": "Γ", "least_direct_gap_eV": 3.56, "band_gap_with_spin_orbit_eV": 3.5, "least_direct_gap_with_spin_orbit_eV": 3.5}, "ground_state": {"method": "r²SCAN", "program": "dft", "energy_above_hull_meV_per_atom": 0, "band_gap_eV": 2.91, "band_gap_with_spin_orbit_eV": 2.88, "magnetic_order": "none"}, "run_times": {"this_property": ["HSE06 single point with band energies (12 atoms, 49 k-points, bands at 4 k-points): 16 s on 16 vCPUs (AMD EPYC).", "HSE06 single point (12 atoms, 25 k-points): 6 s on 16 vCPUs (AMD EPYC).", "HSE06+SOC single point (12 atoms, 25 k-points): 70 s on 16 vCPUs (Intel Xeon).", "Together these used 25 vCPU-minutes."]}}